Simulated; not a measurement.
{"formula": "Ce2(SeO3)3", "space_group": "Pnma", "property": "effective masses", "method": {"name": "r²SCAN+U without spin–orbit coupling or phonons, as the bare bands' conductivity masses, averaged over each edge's carriers at 300 K", "program": "The DFT code and BoltzTraP2 26.3.1"}, "notes": ["A carrier's mass is the harmonic mean over directions.", "The distance to the next band is the least at one k-point, among the states within 0.1 eV of the edge.", "A density-of-states mass is that of one band with both spins which would hold as many carriers.", "The moments are held in their order, which a real crystal may have lost at 300 K. Another order, even of nearly the same energy, can halve or double a heavy mass.", "Values are capped at 50 mₑ. A heavier mass is only rough, and the interpolation's noise can make it far too light.", "These masses can depend strongly on the U, and with the same U two codes differed by a quarter in one of our tests. Real carriers in such a crystal may hop as small polarons, which are left out.", "Coordinates of k are in the reciprocal axes of the conventional cell.", "The remaining notes are on the crystal's structure and ground state.", "In our tests on UO₂, CeO₂ and CeF₃, the gap in r²SCAN+U was about 1 to 3 eV too narrow (against the measured gaps in Chen and Kaltsoyannis, J. Phys. Chem. C 126, 11426, 2022; Lukens et al., Chemical Science, 2023; and Itoh et al., Journal of Luminescence, 2009).", "r²SCAN+U can choose the wrong magnetic order, or give one to a crystal that really has none."], "caution": "Some of these results are doubtful; see the notes after them.", "structure": {"cell": {"a": 8.437, "b": 14.233, "c": 7.038}, "sites": [["Ce", "8d", 0.2013, 0.0637, 0.1827], ["Se", "4c", 0.4598, 0.25, 0.4061], ["Se", "8d", 0.0477, 0.1248, 0.6804], ["O", "4c", 0.1601, 0.25, 0.0709], ["O", "8d", 0.0547, 0.6549, 0.7588], ["O", "8d", 0.0755, 0.0408, 0.8536], ["O", "8d", 0.1147, 0.5731, 0.4124], ["O", "8d", 0.2023, 0.0981, 0.5343]], "relaxed_in": "r²SCAN+U (U = 1 eV on Ce)", "starting_structure": "a calculated one from the Materials Project"}, "values": {"electron_mass_mₑ": "over 50", "electron_masses_by_direction_mₑ": {"along b": "over 50", "along a": "over 50", "along c": "over 50"}, "electron_density_of_states_mass_mₑ": 18, "effective_density_of_conduction_states_at_300_K_per_cm3": 1.9e+21, "conduction_bottom_at": "zone-boundary point k = (0.5, 0, 0.5)", "distance_to_the_next_conduction_band_of_its_spin_eV": 0.0, "distance_to_the_conduction_bottom_of_the_other_spin_eV": 0.35, "hole_mass_mₑ": "over 50", "hole_masses_by_direction_mₑ": {"along a": "over 50", "along c": "over 50", "along b": "over 50"}, "hole_density_of_states_mass_mₑ": 17, "effective_density_of_valence_states_at_300_K_per_cm3": 1.8e+21, "valence_top_at": "Γ", "distance_to_the_next_valence_band_of_its_spin_eV": 0.0, "distance_to_the_valence_top_of_the_other_spin_eV": 1.79}, "ground_state": {"method": "r²SCAN+U", "program": "dft", "energy_above_hull_meV_per_atom": 0, "magnetic_order": "ferromagnetic", "kind_of_order_is_decided_in_this_method": false}, "notes_on_the_results": {"notes": ["Electrons, whose edge lies at the zone-boundary point k = (0.5, 0, 0.5): 53 mₑ along b, 81 along a and 85 along c, with a harmonic mean of 70. Their density-of-states mass, that of one band with both spins which would hold as many carriers as all their valleys do, is 18.2 mₑ. Two bands of one spin meet at the edge, to within 5 meV. The other spin's edge lies about 0.35 eV higher.", "Holes, whose edge lies at Γ: 55 mₑ along a, 64 along c and 2100 along b, with a harmonic mean of 88. Their density-of-states mass, that of one band with both spins which would hold as many carriers as all their valleys do, is 17.0 mₑ. Two bands of one spin meet at the edge, to within 5 meV. The other spin's edge lies about 1.79 eV lower.", "HSE06 puts the conduction bottom at zone-boundary point k = (0, 0, 0.5), so the electrons' masses may differ from these.", "The gap of these bands, 1.89 eV, is well under HSE06's, 3.87, so their edges may be other states than the real ones, or have other shapes.", "The conduction band may be cerium's 4f, which r²SCAN misplaces.", "The interpolation failed our checks on a uniform k-mesh of 64 points, so these masses are from one of 180, with any finer points near the band edges.", "The remaining notes are on the crystal's structure and ground state.", "The magnetic order is undecided, since the lowest states are too close to rank with confidence."], "on_the_method": {"known_error": "We have no test on magnets or on bands as narrow as its electrons' and holes', whose masses depend strongly on the functional and the U, and whose real carriers often hop as small polarons."}}, "run_times": {"this_property": ["r²SCAN+U single point with band energies, 14 runs (56 atoms, 48 k-points, spin-polarised): from 3.5 min (bands at 2 k-points) to 25 min (bands at 160 k-points) on 16 vCPUs, summing to 3.0 h.", "BoltzTraP2, band interpolation and Boltzmann transport, 2 runs (56 atoms, 38 bands): 5 s (33 irreducible k-points) and 6 s (148 irreducible k-points) on 4 vCPUs.", "Together these used 48 vCPU-hours."]}}